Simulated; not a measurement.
{"material": "MoNiP2", "space_group": "P6_3/mmc (194)", "method": "Plane-wave PAW DFT in our DFT code, on a perfect, fully ordered crystal, which may really be disordered, or stable only at another pressure or temperature. The main method, r²SCAN, relaxed it at 0 K within its space group, and searched its primitive cell for a lower electronic or magnetic state. Its Fermi surface is in r²SCAN, PBEsol, LAK (the meta-GGA of Lebeda, Aschebrock and Kümmel), HSE06 and r²SCAN with spin–orbit coupling, all from that structure and any moments, with no further search. Spin–orbit coupling is left out unless it's named. The interpolated bands were cut into sheets at a row of energies, for a thermal mean at 295 K, and Chambers's formula was summed over the electrons' semiclassical orbits on them, without magnetic breakdown. Except in any section on phonons, the scattering isn't calculated. Every state is assumed to have either the same mean free path λ or the same relaxation time, whose size then cancels from the weak-field Hall coefficient.", "definitions": "The Hall tensor R is that of E = (R B) × J, and is negative for electrons. Its mean is a third of its trace. The Hall density is 1/|eR|, from that mean, and counts the carriers only for a single round pocket. ρλ is the resistivity times an equal path, and its mean is that of the mean conductivity. The Hall mobility is the size of the mean R over the mean resistivity, so in an anisotropic metal it mixes directions. It's left out where the anisotropy is extreme, or puts it above the mobility for every choice of axes. The ballistic conductance is per area of the named plane. x lies along a, y in the plane of a and b, and z at right angles to both.", "tests": "Our tests, as shares of a Hall tensor's largest component (or of 0.5e-10 m³/C, if that is more), for assumed scattering: in the main method, finer meshes and sheets moved about 4,000 metals' tensors at 0 K by a median 0.3%, about one in 100 by over 10%, and the worst by 56%. Our own sum over the triangles stands in for the orbits where the usual sheets failed, where ρλ differs over tenfold between directions, or where the tensors at 0 and 295 K lie very far apart. In PBEsol, VASP with BoltzTraP2 repeated 131 cells of up to 8 atoms within a median 2.5% for equal paths and 5% for equal times, though a tenth were over about 20% off, and the worst 73%. The finer settings moved the mean transverse magnetoresistance at 100 T nm by a median 0.3% of itself and up to 20%, where it's over 0.001%. HSE06's k-mesh is twice as coarse as the others', and neither it nor the phonons' meshes were tested.", "lab_check": "Our Hall coefficients missed their lab check, which was fixed beforehand for equal paths. In 15 nonmagnetic compounds at room temperature, two of them silicides and none an aluminide, the main method's differed from the measured ones by a median 59%, with one sign wrong, and 5 of 14 elements' signs were wrong too. For equal times the compounds' differed by 57%, with no sign wrong. With the phonons' own scattering they differed by 39%, with no sign wrong, in the 14 that gave a value. Most of the measurements are of films or were read off figures, and three doubtful ones were left out. Other studies of three of our worst misses, which we looked for only afterwards, differ from those used by up to tenfold and lie nearer to ours, so these figures may overstate our errors up to twofold.", "doubts": ["Some of these results are doubtful; see the notes after them."], "with_the_phonons'_scattering": {"method": "The linearised Boltzmann equation was solved at 295 K, at each functional's own 0 K lattice and without spin–orbit coupling, with harmonic phonons and their couplings from density-functional perturbation theory. It leaves out thermal expansion, anharmonicity, defects and all other scattering. The mean free path is ρλ over the resistivity, averaged over three axes.", "by_method": {"r²SCAN": {"Hall_coefficient_1e-10_m3_C": {"field along a": 5.58, "field along c": -8.0, "mean": 1.05}, "resistivity_uohm_cm": {"along a": 21.8, "along c": 20.9, "mean": 21.5}, "mean_free_path_nm": 9.71, "Hall_mobility_cm2_V_s": 4.9, "cell_lengths_A": [3.333, 3.333, 11.128]}}, "the_resistivity's_lab_check": "This method missed its lab check. At room temperature the main method differed from the measured phonon-limited resistivities of 10 compounds by a factor of 1.6 on average (7 too low). Studies of one compound can differ by 70%. It differed from 16 less certain values, most of which include defects' resistance, by a factor of 1.9 on average (15 too low)."}, "Hall_coefficient_at_295_K_for_assumed_scattering_1e-10_m3_C": {"r²SCAN": {"equal_mean_free_paths": {"field along a": 2.23, "field along c": -9.69, "mean": -1.74}, "equal_relaxation_times": {"field along a": 4.65, "field along c": -7.33, "mean": 0.654}}, "PBEsol": {"equal_mean_free_paths": {"field along a": 1.73, "field along c": -8.57, "mean": -1.71}, "equal_relaxation_times": {"field along a": 3.5, "field along c": -6.57, "mean": 0.145}}, "LAK": {"equal_mean_free_paths": {"field along a": 2.87, "field along c": -11.1, "mean": -1.78}, "equal_relaxation_times": {"field along a": 6.32, "field along c": -8.05, "mean": 1.53}}, "HSE06": {"equal_mean_free_paths": {"field along a": 3.37, "field along c": -13.1, "mean": -2.12}, "equal_relaxation_times": {"field along a": 7.6, "field along c": -10.6, "mean": 1.53}}, "r²SCAN with spin–orbit coupling": {"equal_mean_free_paths": {"field along a": 3.21, "field along c": -9.89, "mean": -1.16}, "equal_relaxation_times": {"field along a": 5.15, "field along c": -7.28, "mean": 1.01}}}, "its_mean_for_equal_paths": {"sign": "All 5 methods with a value have it negative, though they share that assumption.", "range_across_methods_1e-10_m3_C": 0.96, "as_percent_of_their_mean_size": 56.0, "equal_times_give_the_opposite_sign_in": ["r²SCAN", "PBEsol", "LAK", "HSE06", "r²SCAN with spin–orbit coupling"]}, "by_band_in_r²SCAN_for_equal_paths": {"about": "The bands near the Fermi level, upwards in energy, but for those with next to no part. Two that a screw axis sticks together on a face of the zone count as one.", "bands": [{"percent_of_the_conductivity": 43.9, "part_of_the_mean_Hall_coefficient_1e-10_m3_C": 5.95}, {"percent_of_the_conductivity": 56.1, "part_of_the_mean_Hall_coefficient_1e-10_m3_C": -7.69}]}, "magnetoresistance": {"about": "The rise of the resistivity in a field, in % and to no finer than 0.001, for equal paths. It depends only on the field times the path. A mean is over fields and currents along x, y and z. These values have no lab check.", "transverse_mean": {"r²SCAN": {"100 T nm": 1.2, "1000 T nm": 56.0}, "PBEsol": {"100 T nm": 1.1, "1000 T nm": 53.0}, "LAK": {"100 T nm": 1.4, "1000 T nm": 60.0}, "HSE06": {"100 T nm": 1.4, "1000 T nm": 65.0}, "r²SCAN with spin–orbit coupling": {"100 T nm": 1.4, "1000 T nm": 56.0}}, "longitudinal_mean": {"r²SCAN": {"100 T nm": 0.57, "1000 T nm": 12.0}, "PBEsol": {"100 T nm": 0.54, "1000 T nm": 12.0}, "LAK": {"100 T nm": 0.63, "1000 T nm": 12.0}, "HSE06": {"100 T nm": 0.66, "1000 T nm": 12.0}, "r²SCAN with spin–orbit coupling": {"100 T nm": 0.56, "1000 T nm": 12.0}}, "in_r²SCAN_at_100_T_nm": {"field along x": {"current along x": 0.59, "current along y": 1.4, "current along z": 1.2}, "field along y": {"current along x": 1.3, "current along y": 0.62, "current along z": 1.2}, "field along z": {"current along x": 1.1, "current along y": 1.1, "current along z": 0.51}}}, "Fermi_surface": {"r²SCAN": {"rho_lambda_1e-16_ohm_m2": {"along a": 21.2, "along c": 20.2, "mean": 20.9}, "mean_speed_1e5_m_s": 4.89, "ballistic_conductance_1e15_S_m2": {"(0001)": 0.356, "(10-10)": 0.354, "(11-20)": 0.346, "(10-11)": 0.358}}, "PBEsol": {"rho_lambda_1e-16_ohm_m2": {"along a": 19.6, "along c": 19.0, "mean": 19.4}, "mean_speed_1e5_m_s": 4.78, "ballistic_conductance_1e15_S_m2": {"(0001)": 0.38, "(10-10)": 0.383, "(11-20)": 0.375, "(10-11)": 0.387}}, "LAK": {"rho_lambda_1e-16_ohm_m2": {"along a": 23.3, "along c": 21.7, "mean": 22.7}, "mean_speed_1e5_m_s": 4.76, "ballistic_conductance_1e15_S_m2": {"(0001)": 0.329, "(10-10)": 0.323, "(11-20)": 0.316, "(10-11)": 0.328}}, "HSE06": {"rho_lambda_1e-16_ohm_m2": {"along a": 25.4, "along c": 22.6, "mean": 24.4}, "mean_speed_1e5_m_s": 5.56, "ballistic_conductance_1e15_S_m2": {"(0001)": 0.314, "(10-10)": 0.297, "(11-20)": 0.292, "(10-11)": 0.303}}, "r²SCAN with spin–orbit coupling": {"rho_lambda_1e-16_ohm_m2": {"along a": 21.2, "along c": 20.7, "mean": 21.0}, "mean_speed_1e5_m_s": 4.86, "ballistic_conductance_1e15_S_m2": {"(0001)": 0.349, "(10-10)": 0.353, "(11-20)": 0.346, "(10-11)": 0.357}}}, "at_0_K": {"Hall_coefficient_1e-10_m3_C": {"r²SCAN": {"equal_mean_free_paths": {"field along a": 2.27, "field along c": -9.65, "mean": -1.71}, "equal_relaxation_times": {"field along a": 4.72, "field along c": -7.34, "mean": 0.701}}}, "largest_change_of_a_component_with_finer_meshes_and_sheets_in_r²SCAN": {"equal_mean_free_paths": {"1e-10_m3_C": 0.003, "percent_of_the_largest_component": 0.0}, "equal_relaxation_times": {"1e-10_m3_C": 0.005, "percent_of_the_largest_component": 0.1}}}, "copper_calculated_likewise": {"Hall_coefficient_at_295_K_1e-10_m3_C": {"with_the_phonons'_scattering": {"r²SCAN": -0.399, "PBEsol": -0.389, "RPBE": -0.477}, "equal_mean_free_paths": {"r²SCAN": -0.357, "PBEsol": -0.358, "LAK": -0.35, "HSE06": -0.375}, "equal_relaxation_times": {"r²SCAN": -0.452, "PBEsol": -0.453, "LAK": -0.444, "HSE06": -0.472}}, "transverse_magnetoresistance_at_100_T_nm_percent": {"r²SCAN": 0.027, "PBEsol": 0.027, "LAK": 0.027, "HSE06": 0.028}}, "structure_in_r²SCAN": {"conventional_cell": {"lengths_A": [3.3326, 3.3326, 11.1279], "angles_deg": [90.0, 90.0, 120.0]}, "primitive_vectors_A": [[3.3326, 0.0, 0.0], [-1.6663, 2.8862, 0.0], [0.0, 0.0, 11.1279]], "fractional_sites": [["Mo", 0.0, 0.0, 0.25], ["Mo", 0.0, 0.0, 0.75], ["Ni", 0.0, 0.0, 0.0], ["Ni", 0.0, 0.0, 0.5], ["P", 0.3333, 0.6667, 0.1121], ["P", 0.6667, 0.3333, 0.6121], ["P", 0.6667, 0.3333, 0.8879], ["P", 0.3333, 0.6667, 0.3879]]}, "notes_on_the_results": {"doubts": ["The mean Hall coefficient's sign depends on the scattering: r²SCAN's for equal paths is the opposite of that for equal times and the phonons' own scattering in r²SCAN, and so may be wrong.", "In r²SCAN its bands' parts of the mean Hall coefficient for equal paths nearly cancel, so unequal scattering could change even its sign."]}, "run_times": ["r²SCAN relaxation of the crystal, with a search for lower electronic states, in our DFT code (8 atoms): 71 s on 32 vCPUs (Intel Xeon).", "r²SCAN Fermi sheets at 295 K, with their orbits in a magnetic field, in our DFT code (8 atoms): 186 s on 16 vCPUs (AMD EPYC 9755).", "r²SCAN Fermi sheets at 0 K, with their orbits in a magnetic field, in our DFT code, 2 runs (8 atoms): 32 to 36 s each on 16 vCPUs (Intel Xeon).", "PBEsol Fermi sheets at 295 K, with their orbits in a magnetic field, in our DFT code (8 atoms): 62 s on 16 vCPUs (Intel Xeon).", "LAK Fermi sheets at 295 K, with their orbits in a magnetic field, in our DFT code (8 atoms): 49 s on 16 vCPUs (AMD EPYC).", "HSE06 Fermi sheets at 295 K, with their orbits in a magnetic field, in our DFT code (8 atoms): 178 s on 16 vCPUs (AMD EPYC 9755).", "r²SCAN with spin–orbit coupling Fermi sheets at 295 K, with their orbits in a magnetic field, in our DFT code (8 atoms): 105 s on 16 vCPUs (AMD EPYC 9R45).", "r²SCAN phonons and their Hall coefficient, in our DFT code (8 atoms): 1,625 s on 32 vCPUs (AMD EPYC)."]}